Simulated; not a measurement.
{"formula": "Cs2CeGe2O6", "space_group": "R-3m", "property": "Bader charges", "method": {"name": "r²SCAN+U (U = 1 eV on Ce), with Bader's analysis of the density", "program": "our DFT code", "known_error": "In our tests on over 100 crystals, our DFT code's and VASP's mean charges of an element differed by 0.01 e in the median, and by about 0.3 e at most, in perchlorates, where our DFT code's match a calculation with all the electrons."}, "notes": ["A Bader charge is not an oxidation state: in a salt it's usually smaller, and in an alloy it also counts how the atoms share the space.", "Our own script averages the atoms' charges, and gives any maximum of the density on a bond between two like atoms of a non-metal or metalloid to those atoms.", "The remaining notes are on the crystal's structure and ground state.", "In our tests on UO₂, CeO₂ and CeF₃, the gap in r²SCAN+U was about 1 to 3 eV too narrow (against the measured gaps in Chen and Kaltsoyannis, J. Phys. Chem. C 126, 11426, 2022; Lukens et al., Chemical Science, 2023; and Itoh et al., Journal of Luminescence, 2009)."], "values": {"mean_charges_e": {"Cs": 0.85, "Ce": 2.48, "Ge": 1.8, "O": -1.3}, "mean_basin_volumes_Å3": {"Cs": 31.9, "Ce": 15.9, "Ge": 11.3, "O": 16.3}}, "structure": {"cell": {"a": 6.147, "c": 18.333}, "sites": [["Cs", "6c", 0, 0, 0.2253], ["Ce", "3a", 0, 0, 0], ["Ge", "6c", 0, 0, 0.4329], ["O", "18h", 0.1576, 0.8424, 0.5977]], "relaxed_in": "r²SCAN+U (U = 1 eV on Ce)", "starting_structure": "a calculated one from the Alexandria database"}, "ground_state": {"method": "r²SCAN+U", "program": "our DFT code", "energy_above_hull_meV_per_atom": 17, "magnetic_order": "none"}, "run_times": {"this_property": ["Our DFT code, r²SCAN+U single point with Bader charges (11 atoms, 200 k-points): 25 s on 4 vCPUs (Intel Xeon)."]}}